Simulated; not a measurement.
{"material": "amorphous Ti₀.₈Al₀.₂O₁.₉ on GaN", "family": "amorphous insulators on GaN and silicon carbide", "design": {"channel": "GaN", "host": "Ti", "guest": "Al", "share": 0.2, "nitrogen": 0}, "what": "one periodic stack of amorphous Ti₀.₈Al₀.₂O₁.₉ and GaN(0001), with two interfaces", "formula": "Al8Ga120Ti32H18N120O85", "method": "Quenched from the melt with the learned potential PET-MAD, and partly relaxed in r²SCAN with the channel's inner planes held. The barriers use this stack's line-up, HSE06 edges for the channel, and dielectric-dependent PBE0 edges for the vibrating glass. The channel is two mirrored halves, whose backs are capped with hydrogen and face each other across a gap.", "check_against_measurements": {"summary": "Barriers for holes were compared with 18 photoemission values from three groups, mostly of simple oxides on GaN. A change of insulator within one group's values was 0.63 eV off, against 1.03 eV for predicting no change, but among the metal oxides alone it was hardly better than predicting no change. Barriers for electrons failed the same check (1.6 eV off, no better than no change), and oxynitrides, the interface's own dipole and the other properties are unchecked.", "properties": {"barrier for holes": {"bar": "missed, with an error in a change of 0.63 eV, where 0.5 was allowed and predicting no change gives 1.03", "least_change_taken_as_resolved": "0.65 eV"}}, "failed": {"barrier for electrons": "an error in a change of 1.63 eV, against a bar of 0.50 and 1.60 for predicting no change"}}, "known_limit": "Against 12 measured cases on GaN and SiC, ten of this method's conduction edges were within about 0.8 eV, as often high as low. MgO's was about 3 eV too low, and that of an oxide of Al and Ti 1.5 eV too high. So a change in the barrier for electrons between insulators was no better than predicting none.", "caveats": ["By our own rule, a cell is partly crystallised if its cations' strongest Bragg peak is over half a perfect crystal's. Glassy ones have 0.15 to 0.4 of it, and some lie between.", "The hybrid's gaps of these glasses can miss those of real films by about 2 eV either way. Silica's is 9.9 eV against a measured 8.9 (Afanas'ev and Stesmans, 2000), and MgO's barriers on GaN are 2.3 eV for holes and 0.1 for electrons, against a measured 1.2 and 2.8 (Supardan and colleagues, 2019)."], "why_null": "On GaN, this method put the conduction edge about 3 eV too low for MgO, and 1.5 eV too high for an oxide of Al and Ti, so it gives no barrier for electrons for insulators like those.", "against_photoemission": "This very pair wasn't compared. In the check's TiO₂ on GaN, the insulator's conduction edge over the channel's valence edge is 0.53 eV above one group's measured value, and the barrier for holes is 0.34 eV above one group's measured value. This design may miss by another amount.", "quench_ps": 13.8, "partly_crystallised": false, "strongest_bragg_peak_of_the_cations": 0.288, "barriers_ev": {"electrons": null, "holes": 0.805}, "r2scan_gap_at_one_k_point_ev": 2.402, "largest_force_left_ev_angstrom": 0.074, "structure_from_learned_potential": {"lattice_angstrom": [[9.567, 5.524, 0.0], [-9.567, 5.524, 0.0], [0.0, 0.0, 46.087]], "sites_fractional": [["Ga", 0.9961, 0.497, 0.6087], ["Ga", 0.1686, 0.8309, 0.6086], ["Ga", 0.9964, 0.9989, 0.6086], ["Ga", 0.1661, 0.3301, 0.6098], ["Ga", 0.3284, 0.6618, 0.6082], ["Ga", 0.3286, 0.1629, 0.6077], ["Ga", 0.4952, 0.4966, 0.607], ["Ga", 0.6638, 0.8307, 0.61], ["Ga", 0.4962, 0.0016, 0.6079], ["Ga", 0.6667, 0.3312, 0.6088], ["Ga", 0.8292, 0.6602, 0.6083], ["Ga", 0.8271, 0.1622, 0.6088], ["N", 0.1626, 0.6624, 0.5942], ["N", 0.3291, 0.9977, 0.5934], ["N", 0.163, 0.1648, 0.5941], ["N", 0.3291, 0.4964, 0.5941], ["N", 0.4965, 0.8316, 0.5962], ["N", 0.4982, 0.3302, 0.5954], ["N", 0.6644, 0.6649, 0.5948], ["N", 0.8285, 0.996, 0.5951], ["N", 0.6639, 0.165, 0.5936], ["N", 0.8318, 0.4974, 0.5939], ["N", 0.998, 0.8301, 0.5966], ["N", 0.9981, 0.3297, 0.5965], ["Ga", 0.166, 0.6661, 0.5523], ["Ga", 0.3329, 0.9997, 0.5519], ["Ga", 0.1663, 0.1668, 0.5523], ["Ga", 0.3323, 0.4992, 0.5522], ["Ga", 0.4998, 0.8333, 0.553], ["Ga", 0.5001, 0.3326, 0.5526], ["Ga", 0.6667, 0.6669, 0.5525], ["Ga", 0.8325, 0.9994, 0.5527], ["Ga", 0.6664, 0.1667, 0.5521], ["Ga", 0.8332, 0.4995, 0.5522], ["Ga", 0.0001, 0.833, 0.5531], ["Ga", 0.0, 0.3328, 0.5532], ["N", 0.0, 0.5, 0.5386], ["N", 0.1667, 0.8333, 0.5386], ["N", 0.0, 0.0, 0.5386], ["N", 0.1667, 0.3333, 0.5386], ["N", 0.3333, 0.6667, 0.5386], ["N", 0.3333, 0.1667, 0.5386], ["N", 0.5, 0.5, 0.5386], ["N", 0.6667, 0.8333, 0.5386], ["N", 0.5, 0.0, 0.5386], ["N", 0.6667, 0.3333, 0.5386], ["N", 0.8333, 0.6667, 0.5386], ["N", 0.8333, 0.1667, 0.5386], ["Ga", 0.0, 0.5, 0.4961], ["Ga", 0.1667, 0.8333, 0.4961], ["Ga", 0.0, 0.0, 0.4961], ["Ga", 0.1667, 0.3333, 0.4961], ["Ga", 0.3333, 0.6667, 0.4961], ["Ga", 0.3333, 0.1667, 0.4961], ["Ga", 0.5, 0.5, 0.4961], ["Ga", 0.6667, 0.8333, 0.4961], ["Ga", 0.5, 0.0, 0.4961], ["Ga", 0.6667, 0.3333, 0.4961], ["Ga", 0.8333, 0.6667, 0.4961], ["Ga", 0.8333, 0.1667, 0.4961], ["N", 0.1667, 0.6667, 0.4822], ["N", 0.3333, 1.0, 0.4822], ["N", 0.1667, 0.1667, 0.4822], ["N", 0.3333, 0.5, 0.4822], ["N", 0.5, 0.8333, 0.4822], ["N", 0.5, 0.3333, 0.4822], ["N", 0.6667, 0.6667, 0.4822], ["N", 0.8333, 1.0, 0.4822], ["N", 0.6667, 0.1667, 0.4822], ["N", 0.8333, 0.5, 0.4822], ["N", 0.0, 0.8333, 0.4822], ["N", 1.0, 0.3333, 0.4822], ["Ga", 0.1667, 0.6667, 0.4397], ["Ga", 0.3333, 1.0, 0.4397], ["Ga", 0.1667, 0.1667, 0.4397], ["Ga", 0.3333, 0.5, 0.4397], ["Ga", 0.5, 0.8333, 0.4397], ["Ga", 0.5, 0.3333, 0.4397], ["Ga", 0.6667, 0.6667, 0.4397], ["Ga", 0.8333, 1.0, 0.4397], ["Ga", 0.6667, 0.1667, 0.4397], ["Ga", 0.8333, 0.5, 0.4397], ["Ga", 0.0, 0.8333, 0.4397], ["Ga", 1.0, 0.3333, 0.4397], ["N", 0.0, 0.5, 0.4258], ["N", 0.1667, 0.8333, 0.4258], ["N", 0.0, 0.0, 0.4258], ["N", 0.1667, 0.3333, 0.4258], ["N", 0.3333, 0.6667, 0.4258], ["N", 0.3333, 0.1667, 0.4258], ["N", 0.5, 0.5, 0.4258], ["N", 0.6667, 0.8333, 0.4258], ["N", 0.5, 0.0, 0.4258], ["N", 0.6667, 0.3333, 0.4258], ["N", 0.8333, 0.6667, 0.4258], ["N", 0.8333, 0.1667, 0.4258], ["Ga", 0.0, 0.5, 0.3834], ["Ga", 0.1667, 0.8333, 0.3834], ["Ga", 0.0, 0.0, 0.3834], ["Ga", 0.1667, 0.3333, 0.3834], ["Ga", 0.3333, 0.6667, 0.3834], ["Ga", 0.3333, 0.1667, 0.3834], ["Ga", 0.5, 0.5, 0.3834], ["Ga", 0.6667, 0.8333, 0.3834], ["Ga", 0.5, 0.0, 0.3834], ["Ga", 0.6667, 0.3333, 0.3834], ["Ga", 0.8333, 0.6667, 0.3834], ["Ga", 0.8333, 0.1667, 0.3834], ["N", 0.1667, 0.6667, 0.3695], ["N", 0.3333, 1.0, 0.3695], ["N", 0.1667, 0.1667, 0.3695], ["N", 0.3333, 0.5, 0.3695], ["N", 0.5, 0.8333, 0.3695], ["N", 0.5, 0.3333, 0.3695], ["N", 0.6667, 0.6667, 0.3695], ["N", 0.8333, 1.0, 0.3695], ["N", 0.6667, 0.1667, 0.3695], ["N", 0.8333, 0.5, 0.3695], ["N", 0.0, 0.8333, 0.3695], ["N", 1.0, 0.3333, 0.3695], ["H", 0.3333, 1.0, 0.3474], ["H", 0.1667, 0.1667, 0.3474], ["H", 0.3333, 0.5, 0.3474], ["H", 0.5, 0.8333, 0.3474], ["H", 0.6667, 0.6667, 0.3474], ["H", 0.6667, 0.1667, 0.3474], ["H", 0.8333, 0.5, 0.3474], ["H", 0.0, 0.8333, 0.3474], ["H", 1.0, 0.3333, 0.3474], ["Ga", 0.0012, 0.5011, 0.0003], ["Ga", 0.1713, 0.8373, 0.0007], ["Ga", 0.9923, 0.9926, 0.9973], ["Ga", 0.1676, 0.3348, 0.9997], ["Ga", 0.335, 0.6664, 0.0018], ["Ga", 0.3363, 0.171, 0.9983], ["Ga", 0.5011, 0.5021, 0.0007], ["Ga", 0.6653, 0.8354, 0.0009], ["Ga", 0.5003, 0.0006, 0.0021], ["Ga", 0.6663, 0.3316, 0.0024], ["Ga", 0.8398, 0.6674, 0.9999], ["Ga", 0.833, 0.1653, 0.0017], ["N", 0.1676, 0.6678, 0.0145], ["N", 0.3349, 0.0055, 0.014], ["N", 0.1626, 0.163, 0.0112], ["N", 0.3333, 0.4989, 0.0151], ["N", 0.4978, 0.833, 0.0155], ["N", 0.4999, 0.3359, 0.0146], ["N", 0.6718, 0.6689, 0.013], ["N", 0.8336, 0.9979, 0.0147], ["N", 0.667, 0.1648, 0.0157], ["N", 0.8351, 0.4999, 0.0141], ["N", 0.0034, 0.8349, 0.014], ["N", 0.0004, 0.3344, 0.0137], ["Ga", 0.1669, 0.6669, 0.0565], ["Ga", 0.3334, 0.0011, 0.0563], ["Ga", 0.1657, 0.1655, 0.0549], ["Ga", 0.3332, 0.4997, 0.0568], ["Ga", 0.4998, 0.8333, 0.0571], ["Ga", 0.4993, 0.3334, 0.0565], ["Ga", 0.6676, 0.667, 0.0559], ["Ga", 0.8339, 0.9994, 0.0564], ["Ga", 0.6669, 0.1661, 0.0572], ["Ga", 0.834, 0.5004, 0.0564], ["Ga", 0.0006, 0.8341, 0.0561], ["Ga", 0.0004, 0.3337, 0.0562], ["N", 0.0, 0.5, 0.0702], ["N", 0.1667, 0.8333, 0.0702], ["N", 0.0, 0.0, 0.0702], ["N", 0.1667, 0.3333, 0.0702], ["N", 0.3333, 0.6667, 0.0702], ["N", 0.3333, 0.1667, 0.0702], ["N", 0.5, 0.5, 0.0702], ["N", 0.6667, 0.8333, 0.0702], ["N", 0.5, 0.0, 0.0702], ["N", 0.6667, 0.3333, 0.0702], ["N", 0.8333, 0.6667, 0.0702], ["N", 0.8333, 0.1667, 0.0702], ["Ga", 0.0, 0.5, 0.1127], ["Ga", 0.1667, 0.8333, 0.1127], ["Ga", 0.0, 0.0, 0.1127], ["Ga", 0.1667, 0.3333, 0.1127], ["Ga", 0.3333, 0.6667, 0.1127], ["Ga", 0.3333, 0.1667, 0.1127], ["Ga", 0.5, 0.5, 0.1127], ["Ga", 0.6667, 0.8333, 0.1127], ["Ga", 0.5, 0.0, 0.1127], ["Ga", 0.6667, 0.3333, 0.1127], ["Ga", 0.8333, 0.6667, 0.1127], ["Ga", 0.8333, 0.1667, 0.1127], ["N", 0.1667, 0.6667, 0.1266], ["N", 0.3333, 1.0, 0.1266], ["N", 0.1667, 0.1667, 0.1266], ["N", 0.3333, 0.5, 0.1266], ["N", 0.5, 0.8333, 0.1266], ["N", 0.5, 0.3333, 0.1266], ["N", 0.6667, 0.6667, 0.1266], ["N", 0.8333, 1.0, 0.1266], ["N", 0.6667, 0.1667, 0.1266], ["N", 0.8333, 0.5, 0.1266], ["N", 0.0, 0.8333, 0.1266], ["N", 1.0, 0.3333, 0.1266], ["Ga", 0.1667, 0.6667, 0.1691], ["Ga", 0.3333, 1.0, 0.1691], ["Ga", 0.1667, 0.1667, 0.1691], ["Ga", 0.3333, 0.5, 0.1691], ["Ga", 0.5, 0.8333, 0.1691], ["Ga", 0.5, 0.3333, 0.1691], ["Ga", 0.6667, 0.6667, 0.1691], ["Ga", 0.8333, 1.0, 0.1691], ["Ga", 0.6667, 0.1667, 0.1691], ["Ga", 0.8333, 0.5, 0.1691], ["Ga", 0.0, 0.8333, 0.1691], ["Ga", 1.0, 0.3333, 0.1691], ["N", 0.0, 0.5, 0.1829], ["N", 0.1667, 0.8333, 0.1829], ["N", 0.0, 0.0, 0.1829], ["N", 0.1667, 0.3333, 0.1829], ["N", 0.3333, 0.6667, 0.1829], ["N", 0.3333, 0.1667, 0.1829], ["N", 0.5, 0.5, 0.1829], ["N", 0.6667, 0.8333, 0.1829], ["N", 0.5, 0.0, 0.1829], ["N", 0.6667, 0.3333, 0.1829], ["N", 0.8333, 0.6667, 0.1829], ["N", 0.8333, 0.1667, 0.1829], ["Ga", 0.0, 0.5, 0.2254], ["Ga", 0.1667, 0.8333, 0.2254], ["Ga", 0.0, 0.0, 0.2254], ["Ga", 0.1667, 0.3333, 0.2254], ["Ga", 0.3333, 0.6667, 0.2254], ["Ga", 0.3333, 0.1667, 0.2254], ["Ga", 0.5, 0.5, 0.2254], ["Ga", 0.6667, 0.8333, 0.2254], ["Ga", 0.5, 0.0, 0.2254], ["Ga", 0.6667, 0.3333, 0.2254], ["Ga", 0.8333, 0.6667, 0.2254], ["Ga", 0.8333, 0.1667, 0.2254], ["N", 0.1667, 0.6667, 0.2393], ["N", 0.3333, 1.0, 0.2393], ["N", 0.1667, 0.1667, 0.2393], ["N", 0.3333, 0.5, 0.2393], ["N", 0.5, 0.8333, 0.2393], ["N", 0.5, 0.3333, 0.2393], ["N", 0.6667, 0.6667, 0.2393], ["N", 0.8333, 1.0, 0.2393], ["N", 0.6667, 0.1667, 0.2393], ["N", 0.8333, 0.5, 0.2393], ["N", 0.0, 0.8333, 0.2393], ["N", 1.0, 0.3333, 0.2393], ["H", 0.3333, 1.0, 0.2614], ["H", 0.1667, 0.1667, 0.2614], ["H", 0.3333, 0.5, 0.2614], ["H", 0.5, 0.8333, 0.2614], ["H", 0.6667, 0.6667, 0.2614], ["H", 0.6667, 0.1667, 0.2614], ["H", 0.8333, 0.5, 0.2614], ["H", 0.0, 0.8333, 0.2614], ["H", 1.0, 0.3333, 0.2614], ["O", 0.029, 0.7864, 0.847], ["Ti", 0.1693, 0.5073, 0.7359], ["O", 0.3203, 0.861, 0.8674], ["O", 0.653, 0.1398, 0.9193], ["O", 0.3648, 0.2017, 0.9587], ["Ti", 0.8611, 0.7901, 0.9336], ["O", 0.8714, 0.3366, 0.8419], ["Ti", 0.1789, 0.5116, 0.942], ["O", 0.8111, 0.9613, 0.8491], ["O", 0.6227, 0.8351, 0.9623], ["Ti", 0.0982, 0.8112, 0.7087], ["O", 0.1863, 0.6981, 0.9196], ["O", 0.0316, 0.5281, 0.9595], ["O", 0.2415, 0.7847, 0.6989], ["Ti", 0.2128, 0.2338, 0.7344], ["Ti", 0.7968, 0.3047, 0.736], ["Ti", 0.0627, 0.9268, 0.771], ["O", 0.9375, 0.932, 0.9592], ["O", 0.2726, 0.7613, 0.8132], ["Ti", 0.2703, 0.6873, 0.8824], ["O", 0.941, 0.1646, 0.8037], ["O", 0.5991, 0.027, 0.8647], ["O", 0.7399, 0.1296, 0.7416], ["Ti", 0.6845, 0.0168, 0.9408], ["O", 0.1103, 0.0977, 0.7629], ["O", 0.1927, 0.3212, 0.6501], ["Al", 0.7418, 0.374, 0.8587], ["Ti", 0.7387, 0.7504, 0.7352], ["Ti", 0.3814, 0.3493, 0.9329], ["O", 0.7992, 0.5635, 0.8539], ["Ti", 0.1646, 0.6525, 0.6687], ["O", 0.9689, 0.7327, 0.9096], ["O", 0.4637, 0.9446, 0.7646], ["O", 0.3954, 0.5911, 0.7986], ["Al", 0.6292, 0.9667, 0.7569], ["O", 0.8187, 0.5765, 0.7933], ["O", 0.7529, 0.7607, 0.6957], ["O", 0.9931, 0.5199, 0.6489], ["O", 0.6046, 0.9857, 0.6893], ["O", 0.4826, 0.5024, 0.6473], ["O", 0.682, 0.6906, 0.924], ["O", 0.4833, 0.6444, 0.6908], ["O", 0.3703, 0.2225, 0.7407], ["O", 0.2282, 0.392, 0.749], ["O", 0.6464, 0.4776, 0.6935], ["O", 0.8963, 0.2059, 0.8894], ["Ti", 0.753, 0.0351, 0.8777], ["Ti", 0.9422, 0.3288, 0.8065], ["Al", 0.0418, 0.6853, 0.9418], ["O", 0.6483, 0.3229, 0.8229], ["O", 0.9749, 0.6384, 0.6927], ["O", 0.1742, 0.9794, 0.6893], ["Ti", 0.2882, 0.8315, 0.7729], ["O", 0.2942, 0.1312, 0.6469], ["Al", 0.8322, 0.4835, 0.6706], ["O", 0.4009, 0.3735, 0.8528], ["O", 0.5259, 0.3439, 0.9182], ["O", 0.4883, 0.0426, 0.6464], ["O", 0.1967, 0.5178, 0.6956], ["O", 0.3335, 0.6034, 0.8567], ["O", 0.3339, 0.6587, 0.9612], ["O", 0.1835, 0.8336, 0.9607], ["Ti", 0.2788, 0.4028, 0.8766], ["Ti", 0.5146, 0.6716, 0.9363], ["O", 0.1603, 0.8544, 0.7476], ["O", 0.1785, 0.367, 0.9599], ["Ti", 0.2126, 0.8714, 0.8349], ["O", 0.5637, 0.2499, 0.8702], ["O", 0.6455, 0.3434, 0.7447], ["O", 0.4931, 0.9953, 0.9615], ["O", 0.7839, 0.325, 0.6956], ["Al", 0.3313, 0.0118, 0.6667], ["O", 0.9972, 0.0251, 0.6481], ["Ti", 0.8378, 0.9797, 0.8106], ["O", 0.1507, 0.4657, 0.903], ["Ti", 0.5363, 0.566, 0.7944], ["O", 0.8224, 0.1344, 0.9629], ["O", 0.3528, 0.3511, 0.6974], ["O", 0.4994, 0.3814, 0.7978], ["Ti", 0.6609, 0.1597, 0.6691], ["O", 0.8709, 0.4481, 0.8893], ["O", 0.6721, 0.6789, 0.8212], ["Al", 0.9558, 0.6348, 0.8763], ["O", 0.1002, 0.611, 0.8649], ["O", 0.3861, 0.0223, 0.9116], ["O", 0.6577, 0.3032, 0.964], ["O", 0.6542, 0.856, 0.7323], ["O", 0.9297, 0.8753, 0.8018], ["Ti", 0.5415, 0.2027, 0.9362], ["O", 0.7844, 0.1449, 0.6476], ["Ti", 0.9927, 0.3765, 0.8769], ["Ti", 0.5009, 0.3006, 0.7129], ["O", 0.7512, 0.9498, 0.9118], ["O", 0.4479, 0.8003, 0.9151], ["O", 0.6571, 0.8052, 0.6497], ["O", 0.2139, 0.8294, 0.6476], ["O", 0.253, 0.2704, 0.9036], ["O", 0.9223, 0.8238, 0.7427], ["O", 0.0864, 0.16, 0.7047], ["O", 0.6204, 0.6055, 0.7583], ["Ti", 0.6191, 0.8339, 0.6875], ["O", 0.9867, 0.4214, 0.7397], ["O", 0.6896, 0.9258, 0.7885], ["O", 0.2006, 0.929, 0.7976], ["O", 0.7934, 0.6146, 0.648], ["O", 0.8834, 0.6702, 0.9604], ["O", 0.3474, 0.0726, 0.8441], ["Ti", 0.3503, 0.8729, 0.9346], ["O", 0.4726, 0.1531, 0.6921], ["O", 0.3956, 0.5279, 0.9122], ["O", 0.1075, 0.4781, 0.8047], ["O", 0.6968, 0.3368, 0.648], ["O", 0.1235, 0.3441, 0.8553], ["O", 0.291, 0.621, 0.6475], ["Al", 0.2694, 0.5985, 0.8199], ["Ti", 0.1431, 0.1359, 0.669], ["Ti", 0.4629, 0.2676, 0.8375], ["O", 0.8087, 0.3303, 0.7815], ["Ti", 0.8393, 0.69, 0.823], ["O", 0.2513, 0.6707, 0.7558], ["Ti", 0.6475, 0.6057, 0.6695], ["Ti", 0.3292, 0.4785, 0.6748], ["O", 0.4835, 0.5151, 0.9613], ["Ti", 0.6823, 0.3965, 0.7854], ["Al", 0.4586, 0.0527, 0.8741]]}, "structure_after_r2scan": {"lattice_angstrom": [[9.567, 5.524, 0.0], [-9.567, 5.524, 0.0], [0.0, 0.0, 46.087]], "sites_fractional": [["Ga", 0.9969, 0.4987, 0.6088], ["Ga", 0.1723, 0.8321, 0.6097], ["Ga", 0.9983, 0.0002, 0.6088], ["Ga", 0.1683, 0.3316, 0.6094], ["Ga", 0.33, 0.6629, 0.608], ["Ga", 0.3301, 0.1639, 0.6075], ["Ga", 0.4974, 0.4989, 0.6067], ["Ga", 0.6658, 0.8318, 0.6104], ["Ga", 0.4988, 0.0041, 0.608], ["Ga", 0.6679, 0.3323, 0.6085], ["Ga", 0.8307, 0.6623, 0.6074], ["Ga", 0.829, 0.1637, 0.609], ["N", 0.1641, 0.6641, 0.5944], ["N", 0.3307, 0.9984, 0.5937], ["N", 0.1645, 0.1656, 0.594], ["N", 0.3309, 0.4976, 0.5939], ["N", 0.4988, 0.8335, 0.5965], ["N", 0.4993, 0.3316, 0.5953], ["N", 0.6658, 0.6671, 0.5944], ["N", 0.8304, 0.9973, 0.5953], ["N", 0.6663, 0.1666, 0.5936], ["N", 0.833, 0.4985, 0.5937], ["N", 0.0015, 0.832, 0.5969], ["N", 0.9998, 0.3315, 0.5966], ["Ga", 0.1661, 0.6665, 0.5525], ["Ga", 0.3329, 0.9995, 0.5521], ["Ga", 0.1664, 0.1669, 0.5523], ["Ga", 0.3324, 0.4994, 0.5521], ["Ga", 0.5003, 0.8336, 0.5532], ["Ga", 0.5002, 0.3328, 0.5526], ["Ga", 0.6667, 0.6674, 0.5523], ["Ga", 0.8326, 0.9996, 0.5529], ["Ga", 0.6667, 0.1668, 0.5521], ["Ga", 0.8334, 0.4996, 0.5521], ["Ga", 0.001, 0.8335, 0.5533], ["Ga", 0.0001, 0.3331, 0.5533], ["N", 0.0, 0.5, 0.5386], ["N", 0.1667, 0.8333, 0.5386], ["N", 0.0, 0.0, 0.5386], ["N", 0.1667, 0.3333, 0.5386], ["N", 0.3333, 0.6667, 0.5386], ["N", 0.3333, 0.1667, 0.5386], ["N", 0.5, 0.5, 0.5386], ["N", 0.6667, 0.8333, 0.5386], ["N", 0.5, 0.0, 0.5386], ["N", 0.6667, 0.3333, 0.5386], ["N", 0.8333, 0.6667, 0.5386], ["N", 0.8333, 0.1667, 0.5386], ["Ga", 0.0, 0.5, 0.4961], ["Ga", 0.1667, 0.8333, 0.4961], ["Ga", 0.0, 0.0, 0.4961], ["Ga", 0.1667, 0.3333, 0.4961], ["Ga", 0.3333, 0.6667, 0.4961], ["Ga", 0.3333, 0.1667, 0.4961], ["Ga", 0.5, 0.5, 0.4961], ["Ga", 0.6667, 0.8333, 0.4961], ["Ga", 0.5, 0.0, 0.4961], ["Ga", 0.6667, 0.3333, 0.4961], ["Ga", 0.8333, 0.6667, 0.4961], ["Ga", 0.8333, 0.1667, 0.4961], ["N", 0.1667, 0.6667, 0.4822], ["N", 0.3333, 1.0, 0.4822], ["N", 0.1667, 0.1667, 0.4822], ["N", 0.3333, 0.5, 0.4822], ["N", 0.5, 0.8333, 0.4822], ["N", 0.5, 0.3333, 0.4822], ["N", 0.6667, 0.6667, 0.4822], ["N", 0.8333, 1.0, 0.4822], ["N", 0.6667, 0.1667, 0.4822], ["N", 0.8333, 0.5, 0.4822], ["N", 0.0, 0.8333, 0.4822], ["N", 1.0, 0.3333, 0.4822], ["Ga", 0.1667, 0.6667, 0.4397], ["Ga", 0.3333, 1.0, 0.4397], ["Ga", 0.1667, 0.1667, 0.4397], ["Ga", 0.3333, 0.5, 0.4397], ["Ga", 0.5, 0.8333, 0.4397], ["Ga", 0.5, 0.3333, 0.4397], ["Ga", 0.6667, 0.6667, 0.4397], ["Ga", 0.8333, 1.0, 0.4397], ["Ga", 0.6667, 0.1667, 0.4397], ["Ga", 0.8333, 0.5, 0.4397], ["Ga", 0.0, 0.8333, 0.4397], ["Ga", 1.0, 0.3333, 0.4397], ["N", 0.0, 0.5, 0.4258], ["N", 0.1667, 0.8333, 0.4258], ["N", 0.0, 0.0, 0.4258], ["N", 0.1667, 0.3333, 0.4258], ["N", 0.3333, 0.6667, 0.4258], ["N", 0.3333, 0.1667, 0.4258], ["N", 0.5, 0.5, 0.4258], ["N", 0.6667, 0.8333, 0.4258], ["N", 0.5, 0.0, 0.4258], ["N", 0.6667, 0.3333, 0.4258], ["N", 0.8333, 0.6667, 0.4258], ["N", 0.8333, 0.1667, 0.4258], ["Ga", 0.0, 0.5, 0.3834], ["Ga", 0.1667, 0.8333, 0.3834], ["Ga", 0.0, 0.0, 0.3834], ["Ga", 0.1667, 0.3333, 0.3834], ["Ga", 0.3333, 0.6667, 0.3834], ["Ga", 0.3333, 0.1667, 0.3834], ["Ga", 0.5, 0.5, 0.3834], ["Ga", 0.6667, 0.8333, 0.3834], ["Ga", 0.5, 0.0, 0.3834], ["Ga", 0.6667, 0.3333, 0.3834], ["Ga", 0.8333, 0.6667, 0.3834], ["Ga", 0.8333, 0.1667, 0.3834], ["N", 0.1667, 0.6667, 0.3695], ["N", 0.3333, 1.0, 0.3695], ["N", 0.1667, 0.1667, 0.3695], ["N", 0.3333, 0.5, 0.3695], ["N", 0.5, 0.8333, 0.3695], ["N", 0.5, 0.3333, 0.3695], ["N", 0.6667, 0.6667, 0.3695], ["N", 0.8333, 1.0, 0.3695], ["N", 0.6667, 0.1667, 0.3695], ["N", 0.8333, 0.5, 0.3695], ["N", 0.0, 0.8333, 0.3695], ["N", 1.0, 0.3333, 0.3695], ["H", 0.3333, 1.0, 0.3474], ["H", 0.1667, 0.1667, 0.3474], ["H", 0.3333, 0.5, 0.3474], ["H", 0.5, 0.8333, 0.3474], ["H", 0.6667, 0.6667, 0.3474], ["H", 0.6667, 0.1667, 0.3474], ["H", 0.8333, 0.5, 0.3474], ["H", 0.0, 0.8333, 0.3474], ["H", 1.0, 0.3333, 0.3474], ["Ga", 0.0021, 0.5025, 0.0002], ["Ga", 0.1721, 0.8389, 0.0006], ["Ga", 0.9934, 0.9939, 0.9974], ["Ga", 0.1687, 0.3359, 0.9994], ["Ga", 0.3358, 0.6672, 0.0016], ["Ga", 0.3374, 0.1729, 0.9982], ["Ga", 0.5021, 0.5036, 0.0008], ["Ga", 0.6663, 0.8375, 0.0004], ["Ga", 0.5011, 0.0017, 0.0017], ["Ga", 0.6677, 0.3332, 0.0022], ["Ga", 0.8413, 0.6688, 0.9999], ["Ga", 0.833, 0.166, 0.001], ["N", 0.1687, 0.6691, 0.0143], ["N", 0.3361, 0.0071, 0.0138], ["N", 0.1638, 0.1645, 0.0112], ["N", 0.3342, 0.4999, 0.015], ["N", 0.4988, 0.8342, 0.0152], ["N", 0.5014, 0.3375, 0.0144], ["N", 0.6731, 0.6709, 0.0127], ["N", 0.8343, 0.9995, 0.0144], ["N", 0.6675, 0.1659, 0.0154], ["N", 0.8364, 0.5013, 0.014], ["N", 0.0044, 0.8362, 0.014], ["N", 0.0012, 0.3352, 0.0132], ["Ga", 0.167, 0.6672, 0.0564], ["Ga", 0.3337, 0.0014, 0.0562], ["Ga", 0.1658, 0.1657, 0.055], ["Ga", 0.3332, 0.4998, 0.0567], ["Ga", 0.4998, 0.8335, 0.0569], ["Ga", 0.4996, 0.3336, 0.0564], ["Ga", 0.6679, 0.6675, 0.0558], ["Ga", 0.8338, 0.9997, 0.0563], ["Ga", 0.6668, 0.1662, 0.057], ["Ga", 0.8341, 0.5005, 0.0564], ["Ga", 0.0007, 0.8343, 0.0561], ["Ga", 0.0003, 0.3337, 0.056], ["N", 0.0, 0.5, 0.0702], ["N", 0.1667, 0.8333, 0.0702], ["N", 0.0, 0.0, 0.0702], ["N", 0.1667, 0.3333, 0.0702], ["N", 0.3333, 0.6667, 0.0702], ["N", 0.3333, 0.1667, 0.0702], ["N", 0.5, 0.5, 0.0702], ["N", 0.6667, 0.8333, 0.0702], ["N", 0.5, 0.0, 0.0702], ["N", 0.6667, 0.3333, 0.0702], ["N", 0.8333, 0.6667, 0.0702], ["N", 0.8333, 0.1667, 0.0702], ["Ga", 0.0, 0.5, 0.1127], ["Ga", 0.1667, 0.8333, 0.1127], ["Ga", 0.0, 0.0, 0.1127], ["Ga", 0.1667, 0.3333, 0.1127], ["Ga", 0.3333, 0.6667, 0.1127], ["Ga", 0.3333, 0.1667, 0.1127], ["Ga", 0.5, 0.5, 0.1127], ["Ga", 0.6667, 0.8333, 0.1127], ["Ga", 0.5, 0.0, 0.1127], ["Ga", 0.6667, 0.3333, 0.1127], ["Ga", 0.8333, 0.6667, 0.1127], ["Ga", 0.8333, 0.1667, 0.1127], ["N", 0.1667, 0.6667, 0.1266], ["N", 0.3333, 1.0, 0.1266], ["N", 0.1667, 0.1667, 0.1266], ["N", 0.3333, 0.5, 0.1266], ["N", 0.5, 0.8333, 0.1266], ["N", 0.5, 0.3333, 0.1266], ["N", 0.6667, 0.6667, 0.1266], ["N", 0.8333, 1.0, 0.1266], ["N", 0.6667, 0.1667, 0.1266], ["N", 0.8333, 0.5, 0.1266], ["N", 0.0, 0.8333, 0.1266], ["N", 1.0, 0.3333, 0.1266], ["Ga", 0.1667, 0.6667, 0.1691], ["Ga", 0.3333, 1.0, 0.1691], ["Ga", 0.1667, 0.1667, 0.1691], ["Ga", 0.3333, 0.5, 0.1691], ["Ga", 0.5, 0.8333, 0.1691], ["Ga", 0.5, 0.3333, 0.1691], ["Ga", 0.6667, 0.6667, 0.1691], ["Ga", 0.8333, 1.0, 0.1691], ["Ga", 0.6667, 0.1667, 0.1691], ["Ga", 0.8333, 0.5, 0.1691], ["Ga", 0.0, 0.8333, 0.1691], ["Ga", 1.0, 0.3333, 0.1691], ["N", 0.0, 0.5, 0.1829], ["N", 0.1667, 0.8333, 0.1829], ["N", 0.0, 0.0, 0.1829], ["N", 0.1667, 0.3333, 0.1829], ["N", 0.3333, 0.6667, 0.1829], ["N", 0.3333, 0.1667, 0.1829], ["N", 0.5, 0.5, 0.1829], ["N", 0.6667, 0.8333, 0.1829], ["N", 0.5, 0.0, 0.1829], ["N", 0.6667, 0.3333, 0.1829], ["N", 0.8333, 0.6667, 0.1829], ["N", 0.8333, 0.1667, 0.1829], ["Ga", 0.0, 0.5, 0.2254], ["Ga", 0.1667, 0.8333, 0.2254], ["Ga", 0.0, 0.0, 0.2254], ["Ga", 0.1667, 0.3333, 0.2254], ["Ga", 0.3333, 0.6667, 0.2254], ["Ga", 0.3333, 0.1667, 0.2254], ["Ga", 0.5, 0.5, 0.2254], ["Ga", 0.6667, 0.8333, 0.2254], ["Ga", 0.5, 0.0, 0.2254], ["Ga", 0.6667, 0.3333, 0.2254], ["Ga", 0.8333, 0.6667, 0.2254], ["Ga", 0.8333, 0.1667, 0.2254], ["N", 0.1667, 0.6667, 0.2393], ["N", 0.3333, 1.0, 0.2393], ["N", 0.1667, 0.1667, 0.2393], ["N", 0.3333, 0.5, 0.2393], ["N", 0.5, 0.8333, 0.2393], ["N", 0.5, 0.3333, 0.2393], ["N", 0.6667, 0.6667, 0.2393], ["N", 0.8333, 1.0, 0.2393], ["N", 0.6667, 0.1667, 0.2393], ["N", 0.8333, 0.5, 0.2393], ["N", 0.0, 0.8333, 0.2393], ["N", 1.0, 0.3333, 0.2393], ["H", 0.3333, 1.0, 0.2614], ["H", 0.1667, 0.1667, 0.2614], ["H", 0.3333, 0.5, 0.2614], ["H", 0.5, 0.8333, 0.2614], ["H", 0.6667, 0.6667, 0.2614], ["H", 0.6667, 0.1667, 0.2614], ["H", 0.8333, 0.5, 0.2614], ["H", 0.0, 0.8333, 0.2614], ["H", 1.0, 0.3333, 0.2614], ["O", 0.048, 0.8011, 0.8459], ["Ti", 0.1862, 0.5477, 0.7325], ["O", 0.3359, 0.8732, 0.8674], ["O", 0.6508, 0.1446, 0.9184], ["O", 0.3677, 0.207, 0.9586], ["Ti", 0.8698, 0.7943, 0.9338], ["O", 0.8875, 0.3451, 0.8418], ["Ti", 0.1806, 0.5135, 0.9422], ["O", 0.8345, 0.9845, 0.8474], ["O", 0.6235, 0.8396, 0.9617], ["Ti", 0.0913, 0.8105, 0.7103], ["O", 0.1908, 0.7045, 0.9193], ["O", 0.0341, 0.5304, 0.9593], ["O", 0.2177, 0.7429, 0.7037], ["Ti", 0.2292, 0.2608, 0.7333], ["Ti", 0.82, 0.3304, 0.7351], ["Ti", 0.094, 0.9472, 0.7698], ["O", 0.9402, 0.9367, 0.9592], ["O", 0.2995, 0.7826, 0.8128], ["Ti", 0.285, 0.6981, 0.8825], ["O", 0.973, 0.187, 0.802], ["O", 0.613, 0.042, 0.8632], ["O", 0.776, 0.157, 0.7403], ["Ti", 0.6814, 0.0192, 0.9395], ["O", 0.1353, 0.1165, 0.7615], ["O", 0.1974, 0.3222, 0.6494], ["Al", 0.7594, 0.3861, 0.8579], ["Ti", 0.7669, 0.7796, 0.7354], ["Ti", 0.3837, 0.3546, 0.9329], ["O", 0.8194, 0.5752, 0.852], ["Ti", 0.1622, 0.6499, 0.6687], ["O", 0.9763, 0.7385, 0.9092], ["O", 0.4966, 0.9749, 0.7641], ["O", 0.4201, 0.6078, 0.7988], ["Al", 0.6605, 0.9954, 0.7558], ["O", 0.8378, 0.5929, 0.7921], ["O", 0.7558, 0.762, 0.6967], ["O", 0.9911, 0.5242, 0.6489], ["O", 0.6003, 0.9886, 0.6886], ["O", 0.4879, 0.5133, 0.6467], ["O", 0.691, 0.6986, 0.9247], ["O", 0.4839, 0.6556, 0.6906], ["O", 0.3918, 0.2579, 0.7417], ["O", 0.2251, 0.4143, 0.7452], ["O", 0.656, 0.4838, 0.6915], ["O", 0.905, 0.2156, 0.8906], ["Ti", 0.7657, 0.0471, 0.8764], ["Ti", 0.9671, 0.3471, 0.8067], ["Al", 0.0457, 0.6876, 0.9414], ["O", 0.6651, 0.3302, 0.8222], ["O", 0.9647, 0.6511, 0.691], ["O", 0.1848, 0.9732, 0.6899], ["Ti", 0.3203, 0.8565, 0.7726], ["O", 0.2983, 0.1345, 0.6469], ["Al", 0.8278, 0.4911, 0.6706], ["O", 0.412, 0.3823, 0.852], ["O", 0.5279, 0.3492, 0.918], ["O", 0.4948, 0.0531, 0.646], ["O", 0.1909, 0.5071, 0.6923], ["O", 0.3462, 0.6141, 0.8564], ["O", 0.3358, 0.6569, 0.961], ["O", 0.1854, 0.8374, 0.9605], ["Ti", 0.2919, 0.4122, 0.8759], ["Ti", 0.5203, 0.6742, 0.9366], ["O", 0.1901, 0.8731, 0.7473], ["O", 0.1829, 0.3684, 0.9594], ["Ti", 0.2338, 0.8872, 0.8345], ["O", 0.5804, 0.2658, 0.8698], ["O", 0.6658, 0.3597, 0.7446], ["O", 0.4938, 0.001, 0.9611], ["O", 0.7915, 0.3352, 0.6949], ["Al", 0.3407, 0.0211, 0.667], ["O", 0.0033, 0.0275, 0.6483], ["Ti", 0.8696, 0.0029, 0.8091], ["O", 0.1659, 0.4771, 0.9029], ["Ti", 0.5644, 0.5887, 0.7941], ["O", 0.817, 0.1357, 0.9622], ["O", 0.3637, 0.3628, 0.6965], ["O", 0.5276, 0.406, 0.7976], ["Ti", 0.6674, 0.1683, 0.6693], ["O", 0.8853, 0.4595, 0.8887], ["O", 0.6985, 0.7018, 0.821], ["Al", 0.9715, 0.6465, 0.8757], ["O", 0.1154, 0.6232, 0.8647], ["O", 0.3886, 0.0328, 0.9111], ["O", 0.6643, 0.3123, 0.9635], ["O", 0.6773, 0.8818, 0.7305], ["O", 0.954, 0.8917, 0.7995], ["Ti", 0.5442, 0.2102, 0.9366], ["O", 0.7893, 0.1504, 0.6479], ["Ti", 0.0055, 0.3847, 0.8771], ["Ti", 0.5145, 0.3154, 0.7126], ["O", 0.7468, 0.9536, 0.91], ["O", 0.4496, 0.8086, 0.9152], ["O", 0.6671, 0.8086, 0.6503], ["O", 0.2245, 0.8318, 0.6489], ["O", 0.2571, 0.2783, 0.9034], ["O", 0.9562, 0.84, 0.7391], ["O", 0.1014, 0.1659, 0.7046], ["O", 0.647, 0.6355, 0.7573], ["Ti", 0.6236, 0.8423, 0.6883], ["O", 0.0045, 0.4759, 0.7375], ["O", 0.7239, 0.9475, 0.786], ["O", 0.2279, 0.9512, 0.7973], ["O", 0.7922, 0.6194, 0.6467], ["O", 0.8894, 0.6735, 0.9604], ["O", 0.3661, 0.0865, 0.8442], ["Ti", 0.3502, 0.8819, 0.9338], ["O", 0.4785, 0.1624, 0.6925], ["O", 0.4128, 0.5368, 0.9105], ["O", 0.1296, 0.4996, 0.805], ["O", 0.6979, 0.34, 0.6476], ["O", 0.1343, 0.3518, 0.8553], ["O", 0.2934, 0.6217, 0.6469], ["Al", 0.2937, 0.6185, 0.8192], ["Ti", 0.1506, 0.1439, 0.6683], ["Ti", 0.4811, 0.2805, 0.8373], ["O", 0.8356, 0.3498, 0.7813], ["Ti", 0.8633, 0.7078, 0.822], ["O", 0.2897, 0.6961, 0.7567], ["Ti", 0.6527, 0.6166, 0.6686], ["Ti", 0.3328, 0.4871, 0.6739], ["O", 0.4878, 0.5198, 0.9612], ["Ti", 0.7044, 0.4104, 0.7853], ["Al", 0.4737, 0.066, 0.8745]]}, "definitions": "The barrier for holes is the channel's valence edge less the insulator's, and that for electrons is the insulator's conduction edge less the channel's. By our own rule, the glass's valence edge passes over one filled level for every 20 anions, which in oxides usually puts it 0.2 to 0.7 eV under the highest, and with nitrogen can put it further. Its conduction edge passes over up to as many empty levels that are spread over fewer than ten atoms.", "run_times": ["r²SCAN and HSE06 on the channel's crystal (4 atoms): 11 s on 16 vCPUs (Intel Xeon).", "melt, quench and vibrations of the glass with PET-MAD, 6 runs (116 atoms): 2,775 to 2,867 s each on 4 vCPUs (AMD EPYC).", "r²SCAN relaxation of the glass in the DFT code, 6 runs (116 atoms): 217 to 786 s each on 16 vCPUs (AMD EPYC, Intel Xeon).", "levels of the glass in the DFT code, once with HSE06 and twice with dielectric-dependent PBE0, 6 runs (116 atoms): 371 to 501 s each on 16 vCPUs (AMD EPYC, Intel Xeon).", "melt and quench of the insulator on the channel with PET-MAD, 10 runs (293 atoms): 1,345 to 2,714 s each on 16 vCPUs (AMD EPYC, Intel Xeon).", "r²SCAN relaxation of the stack in the DFT code, 10 runs (383 atoms): 422 to 1,247 s each on 16 vCPUs (AMD EPYC, Intel Xeon)."]}